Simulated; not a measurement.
{"formula": "Ba3CoNb2O9", "space_group": "P-3m1", "property": "magnetic ordering temperature, exchange couplings and magnons", "method": {"name": "r²SCAN+U (U = 2.3 eV on Co) fit to collinear orders' energies, with a classical Monte Carlo", "program": "The DFT code and UppASD 6.0.2", "known_error": "On oxides and fluorides with a U it was mostly too low, and came within a quarter of the measured ordering temperature for 7 of 9 in our first test but only 1 of 11 in a second, where it gave 0.1 to 2 times the measured one, and it was far too high for a ferromagnetic iodide."}, "notes": ["These values belong to the calculated collinear order, which may well not be the real one, and another order would have others.", "The couplings are from the energies of collinear orders, with the relaxed crystal held. 6 runs were made, in cells of up to 30 atoms. The k-meshes have 24 to 36 points.", "They are fitted to E = −Σ J e·e over pairs of unit vectors, so a positive J favours parallel spins. There are 3 couplings, out to 9.2 Å, which take in those of longer bonds. They have as many terms as there are energies, so nothing tests the fit.", "The model leaves out anisotropy, which can hold a collinear order against a small gain.", "The Curie–Weiss temperature is much rougher than an ordering temperature, and can have the wrong sign where couplings compete.", "A coupling's neighbours are the number of such pairs that an atom of its first site has, on average.", "With the same couplings, quantum spins S would have mean-field and Curie–Weiss temperatures (S + 1)/S times as large as these classical ones.", "With a U the couplings and magnons may still be too strong. Classical spins order too low, which can hide that in the temperature.", "The remaining notes are on the crystal's structure and ground state.", "In our tests on oxides, the gap in r²SCAN with a U missed measured ones by 0.5 eV on average, and was about as often too wide as too narrow.", "r²SCAN+U can choose the wrong magnetic order, or give one to a crystal that really has none."], "caution": "Some of these results are doubtful; see the notes after them.", "structure": {"cell": {"a": 5.784, "c": 7.114}, "sites": [["Ba", "1a", 0, 0, 0], ["Ba", "2d", "1/3", "2/3", 0.3357], ["Co", "1b", 0, 0, 0.5], ["Nb", "2d", "1/3", "2/3", 0.8227], ["O", "3e", 0.5, 0, 0], ["O", "6i", 0.1722, 0.8278, 0.6753]], "relaxed_in": "r²SCAN+U (U = 2.3 eV on Co)", "starting_structure": "a calculated one from the Materials Project"}, "values": {"neel_temperature_K": null, "mean_field_temperature_K": null, "curie_weiss_temperature_K": -6.2, "model_keeps_the_order": false, "magnon_bandwidth_meV": null, "mean_spins_with_what_they_induce_μB": {"Co": 3.0}, "chief_couplings": [{"pair": "Co–Co", "distance_Å": 5.78, "neighbours": 6, "spins": "67% opposed", "J_meV": -0.19}, {"pair": "Co–Co", "distance_Å": 7.11, "neighbours": 2, "spins": "opposed", "J_meV": -0.09}, {"pair": "Co–Co", "distance_Å": 9.17, "neighbours": 12, "spins": "33% opposed", "J_meV": -0.02}]}, "measured": ["The measured magnetic order is antiferromagnetic, with moments at 120° to each other, at low temperature (Lee et al., Physical Review B, 2014).", "The measured Néel temperature is 1.39 K, the upper of two successive transitions, by heat capacity, on a powder (Yokota et al., arXiv:1406.5787, 2014).", "A real order can be non-collinear, or repeat over a longer distance than any of the few arrangements that are calculated."], "ground_state": {"method": "r²SCAN+U", "program": "dft", "energy_above_hull_meV_per_atom": 0, "magnetic_order": "antiferromagnetic"}, "notes_on_the_results": {"notes": ["All of one atom's couplings add up to: Co +0.47 meV. In such a sum each counts as positive where it favours this order. In the model, parallel spins lie 1.0 meV per spin above this order, with the structure held.", "Cooled in UppASD, the model ends in a spiral or canted state, 0.07 meV per spin below this order. That gain is 24.2% of the cooled state's energy. In that state the Co–Co pairs at 5.78 Å that are parallel in this order have a mean cosine of −0.50, and the Co–Co pairs at 5.78 Å that are opposed in this order have a mean cosine of −0.50.", "In a classical Monte Carlo (UppASD) the cooled state orders at 1.0 K, against 2.4 K in mean field. Since that state isn't the collinear order that was calculated, neither of its temperatures is given as a value."]}, "run_times": {"this_property": ["r²SCAN+U single point, 4 runs (30 atoms, 24 k-points, spin-polarised): 10 to 27 s each on 16 vCPUs, summing to 68 s.", "r²SCAN+U single point, 2 runs (30 atoms, 36 k-points, spin-polarised): 20 to 27 s each on 4 vCPUs (AMD EPYC).", "UppASD, classical Heisenberg Monte Carlo temperature scan with the model's ground state (2 spins and 20 couplings per cell, supercells of some thousands of spins): 19 s on 16 vCPUs (Intel Xeon).", "Together these used 26 vCPU-minutes."]}}